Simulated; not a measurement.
{"formula": "FeBPO4(OH)2", "space_group": "P3_221", "property": "band gap and magnetic moments under pressure", "method": {"name": "r²SCAN+U (U = 2.5 eV on Fe), from cells of slightly less and more volume with the shape and atoms relaxed, at 0 K", "program": "dft", "known_error": "In our tests of r²SCAN on nine mostly stiff crystals without moments, the gap's dE/d ln V was on average 1.0 eV from the measured one and its dE/dP 7 meV per GPa, though a soft crystal's error per GPa can be many times that, and those tests say nothing of a magnet's slopes."}, "notes": ["The remaining notes are on the crystal's structure and ground state.", "In our tests on oxides, the gap in r²SCAN with a U missed measured ones by 0.5 eV on average, and was about as often too wide as too narrow.", "r²SCAN+U can choose the wrong magnetic order, or give one to a crystal that really has none."], "caution": "Some of these results are doubtful; see the notes after them.", "values": {"gap_slope_with_pressure_meV_per_GPa": null, "gap_slope_with_log_volume_eV": null, "least_direct_gap_slope_with_log_volume_eV": null, "log_moment_slope_with_log_volume": 0.0, "hydrostatic_bulk_modulus_GPa": 94.8}, "structure": {"cell": {"a": 7.461, "c": 12.905}, "sites": [["Fe", "3a", 0.1298, 0, "2/3"], ["Fe", "3b", 0.2472, 0, "1/6"], ["H", "6c", 0.0213, 0.6219, 0.7275], ["H", "6c", 0.2832, 0.5872, 0.9249], ["B", "6c", 0.246, 0.5531, 0.4596], ["P", "6c", 0.0822, 0.328, 0.0982], ["O", "6c", 0.0229, 0.224, 0.665], ["O", "6c", 0.0518, 0.4606, 0.5176], ["O", "6c", 0.0769, 0.8678, 0.5113], ["O", "6c", 0.1534, 0.7486, 0.7219], ["O", "6c", 0.2066, 0.5735, 0.8614], ["O", "6c", 0.2462, 0.719, 0.3949]], "relaxed_in": "r²SCAN+U (U = 2.5 eV on Fe)", "starting_structure": "a measured one from the Crystallography Open Database"}, "ground_state": {"method": "r²SCAN+U", "program": "dft", "energy_above_hull_meV_per_atom": 0, "band_gap_eV": 3.25, "magnetic_order": "ferromagnetic", "kind_of_order_is_decided_in_this_method": false}, "notes_on_the_results": {"notes": ["With 2% less and more volume (steps of 0.02 in ln V), and the shape and atoms relaxed, in the same magnetic order, the pressure changes by +1.99 and −1.80 GPa, which is a bulk modulus of 94.8 GPa. Each 1% of volume changes a by 0.33% and c by 0.33%.", "The r²SCAN+U gap changes by −18 meV when squeezed and by −2 meV when stretched. Those make no single slope. The squeezed side alone gives a dE/d ln V of 0.90 eV and the stretched side −0.11, and neither counts as a result.", "The least direct gap changes by −18 meV when squeezed and by −4 meV when stretched. Those make no single slope. The squeezed side alone gives a dE/d ln V of 0.89 eV and the stretched side −0.22, and neither counts as a result.", "The integral of the spin density's size, which is 0.36 μB per atom, changes by 0.00% when squeezed and by 0.00% when stretched, so d ln m/d ln V is 0.00. The net moment doesn't change.", "The remaining notes are on the crystal's structure and ground state.", "The magnetic order is undecided, since the lowest states are too close to rank with confidence."]}, "run_times": {"this_property": ["r²SCAN+U relaxation in a fixed cell, 5 runs (66 atoms, 75 k-points, spin-polarised): from 66 s (5 steps) to 3.3 min (7 steps) on 16 vCPUs, summing to 11 min.", "r²SCAN+U single point with band energies, 3 runs (66 atoms, 75 k-points, bands at 17 k-points, spin-polarised): 42 s to 1.9 min each on 16 vCPUs, summing to 4.2 min.", "Together these used 4.0 vCPU-hours."]}}